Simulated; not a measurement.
{"formula": "LiAgP2", "space_group": "Cc", "property": "effective masses", "method": {"name": "r²SCAN without spin–orbit coupling or phonons, as the bare bands' conductivity masses, averaged over each edge's carriers at 300 K", "program": "The DFT code and BoltzTraP2 26.3.1"}, "notes": ["A carrier's mass is the harmonic mean over directions.", "The distance to the next band is the least at one k-point, among the states within 0.1 eV of the edge.", "Coordinates of k are in the reciprocal axes of the conventional cell."], "caution": "Some of these results are doubtful; see the notes after them.", "structure": {"cell": {"a": 6.886, "b": 9.22, "c": 5.457, "beta": 124.29}, "sites": [["Li", "4a", 0, 0.2398, 0], ["Ag", "4a", 0.235, 0.0799, 0.7286], ["P", "4a", 0.1631, 0.3955, 0.4969], ["P", "4a", 0.3074, 0.3962, 0.9683]], "relaxed_in": "r²SCAN", "starting_structure": "a calculated one from the Open Quantum Materials Database"}, "values": {"electron_mass_mₑ": 0.44, "electron_masses_by_direction_mₑ": {"normal to the ab plane": 0.29, "along a": 0.51, "along b": 0.7}, "electron_density_of_states_mass_mₑ": 0.96, "effective_density_of_conduction_states_at_300_K_per_cm3": 2.4e+19, "conduction_bottom_at": "near k = (0.8, 0, −0.51)", "distance_to_the_next_conduction_band_eV": 0.96, "hole_mass_mₑ": 0.66, "hole_masses_by_direction_mₑ": {"at 20° from c": 0.3, "along b": 1.1, "at 20° from the normal to the bc plane": 3.5}, "hole_density_of_states_mass_mₑ": 1.6, "effective_density_of_valence_states_at_300_K_per_cm3": 5e+19, "valence_top_at": "Γ", "distance_to_the_next_valence_band_eV": 0.63}, "ground_state": {"method": "r²SCAN", "program": "dft", "energy_above_hull_meV_per_atom": 82, "magnetic_order": "none"}, "notes_on_the_results": {"notes": ["The gap of these bands, 0.27 eV, is well under HSE06's with spin–orbit coupling, 0.51, so a light band's mass is probably too light.", "The remaining notes are on the crystal's structure and ground state.", "The crystal's relaxation moved far from the starting structure.", "In r²SCAN, a gap as narrow as this crystal's is often half the real one, or less."], "on_the_method": {"known_error": "These bands' gap is far from HSE06's, which our tests don't cover, and a light band's mass can then be off by a factor of two or more."}}, "run_times": {"this_property": ["r²SCAN single point with band energies, 2 runs (8 atoms, 168 k-points): 14 s (bands at 2 k-points) and 19 s (bands at 109 k-points) on 4 vCPUs (Intel Xeon).", "r²SCAN single point with band energies, 4 runs (8 atoms, 168 k-points): from 10 s (bands at 261 k-points) to 16 s (bands at 320 k-points) on 16 vCPUs (Intel Xeon), summing to 55 s.", "BoltzTraP2, band interpolation and Boltzmann transport (8 atoms, 3 bands, 621 irreducible k-points): 9 s on 4 vCPUs (AMD EPYC).", "Together these used 17 vCPU-minutes."]}}